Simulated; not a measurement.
{"formula": "Ba3U2O7", "space_group": "C2", "property": "electric field gradients and quadrupole couplings", "method": {"name": "r²SCAN+U (U = 1 eV on uranium)", "program": "dft", "known_error": "In our tests on 74 crystals, none a known magnet or with a U, 83 quadrupole couplings lay typically 10% from the measured ones, but small ones can be far off, and in four salts with nearly degenerate d orbitals Fe's Mössbauer splittings were mostly 1.6 to 3 times too large."}, "notes": ["The gradients are for atoms at rest. Vzz is the tensor's principal value of largest size. A coupling is the size of eQVzz/h, for the isotope's tabulated quadrupole moment Q (Stone, IAEA, INDC(NDS)-0833, 2021). A site's number counts its element's sites in the structure's order.", "Spin–orbit coupling is left out, which can move the gradients at and beside U. In our tests it moved some heavy elements' by next to nothing, and Bi's in Bi₂Se₃ by over half.", "The gradients are those of the magnetic state, whose order, uneven filling of the orbitals or slight distortion can give a site a gradient or an asymmetry that the structure's symmetry forbids. Where it makes a site's atoms differ, the largest is given. An NQR line leaves out the hyperfine field of that order, which would split it.", "The remaining notes are on the crystal's structure and ground state.", "The ground state's moments on uranium are the spins alone, without the orbital moments that spin–orbit coupling brings. The real moments on uranium, and their order, may be quite different, or they may vanish.", "In our tests on UO₂, CeO₂ and CeF₃, the gap in r²SCAN+U was about 1 to 3 eV too narrow (against the measured gaps in Chen and Kaltsoyannis, J. Phys. Chem. C 126, 11426, 2022; Lukens et al., Chemical Science, 2023; and Itoh et al., Journal of Luminescence, 2009).", "With spin–orbit coupling a gap in r²SCAN+U is usually too narrow, so it needn't be nearer the real one than the gap without.", "r²SCAN+U can choose the wrong magnetic order, or give one to a crystal that really has none."], "caution": "The crystal's structure or ground state is in some doubt; see the notes after the results.", "structure": {"cell": {"a": 22.712, "b": 4.489, "c": 4.484, "beta": 101.13}, "sites": [["Ba", "2a", 0, 0, 0], ["Ba", "4c", 0.187, 0.9376, 0.1707], ["U", "4c", 0.1005, 0.4501, 0.6002], ["O", "2b", 0, 0.407, 0.5], ["O", "4c", 0.0975, 0.4316, 0.0992], ["O", "4c", 0.0998, 0.9491, 0.6071], ["O", "4c", 0.2002, 0.4727, 0.7297]], "relaxed_in": "r²SCAN+U (U = 1 eV on uranium)", "starting_structure": "a calculated one from the Alexandria database"}, "values": {"sites": {"Ba1": {"Vzz_1e21_V_per_m2": -1.81, "asymmetry": 0.63, "isotope": "137Ba", "quadrupole_coupling_size_MHz": 10.3, "highest_NQR_line_MHz": 5.5}, "Ba2": {"Vzz_1e21_V_per_m2": -13.2, "asymmetry": 0.18, "isotope": "137Ba", "quadrupole_coupling_size_MHz": 75.4, "highest_NQR_line_MHz": 37.9}, "U": {"Vzz_1e21_V_per_m2": null}, "O1": {"Vzz_1e21_V_per_m2": -2.12, "asymmetry": 0.03, "Vzz_axis": "towards a neighbouring U", "isotope": "17O", "quadrupole_coupling_size_MHz": 1.31, "highest_NQR_line_MHz": 0.394}, "O2": {"Vzz_1e21_V_per_m2": -2.56, "asymmetry": 0.26, "Vzz_axis": "along c (towards a neighbouring U)", "isotope": "17O", "quadrupole_coupling_size_MHz": 1.58, "highest_NQR_line_MHz": 0.469}, "O3": {"Vzz_1e21_V_per_m2": -2.51, "asymmetry": 0.3, "Vzz_axis": "along b (towards a neighbouring U)", "isotope": "17O", "quadrupole_coupling_size_MHz": 1.55, "highest_NQR_line_MHz": 0.458}, "O4": {"Vzz_1e21_V_per_m2": -3.67, "asymmetry": 0.07, "Vzz_axis": "towards a neighbouring U", "isotope": "17O", "quadrupole_coupling_size_MHz": 2.27, "highest_NQR_line_MHz": 0.68}}}, "ground_state": {"method": "r²SCAN+U", "program": "dft", "energy_above_hull_meV_per_atom": 42, "magnetic_order": "ferromagnetic", "kind_of_order_is_decided_in_this_method": false}, "notes_on_the_results": {"notes": ["In 10²¹ V/m², Vzz comes out as +8.83 (asymmetry 0.79) at U. That isn't given as a value, since the f shell may be partly filled, and this calculation can't be relied on for which of its orbitals are filled.", "By Löwdin's projections, O2's p orbital along the axis of Vzz holds 1.61 electrons, and the two across it 1.64 each on average; O3's p orbital along the axis of Vzz holds 1.61 electrons, and the two across it 1.64 each on average; O4's p orbital along the axis of Vzz holds 1.65 electrons, and the two across it 1.64 each on average. These counts move charge from anions to cations, so they compare only between sites with like neighbours, and to about 0.03 electron. In our tests an imbalance of under 0.2 electron followed the gradient poorly.", "The remaining notes are on the crystal's structure and ground state.", "The crystal's relaxation began in space group I4/mmm with 12 atoms in the primitive cell, and didn't keep that symmetry.", "The magnetic order is undecided, since the lowest states are too close to rank with confidence.", "The electrons with a U may settle in several states, and this is the lowest that a search found in this cell. An order of f orbitals can distort a crystal far more here than it really does."]}, "run_times": {"this_property": ["r²SCAN+U single point with electric field gradients (12 atoms, 200 k-points, spin-polarised): 90 s on 16 vCPUs (Intel Xeon).", "r²SCAN+U single point (12 atoms, 200 k-points, spin-polarised): 1.7 min on 16 vCPUs (Intel Xeon).", "Together these used 51 vCPU-minutes."]}}